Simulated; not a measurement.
{"formula": "C9H18AgClN6S3", "space_group": "R3c", "property": "Bader charges", "method": {"name": "r²SCAN+rVV10, with Bader's analysis of the density", "program": "our DFT code", "known_error": "In our tests on over 100 crystals, our DFT code's and VASP's mean charges of an element differed by 0.01 e in the median, and by about 0.3 e at most, in perchlorates, where our DFT code's match a calculation with all the electrons."}, "notes": ["Sites are numbered by element in the order of the structure's list, and are given only where an element's atoms differ by 0.05 e or more.", "A Bader charge is not an oxidation state: in a salt it's usually smaller, and in an alloy it also counts how the atoms share the space.", "Our own script averages the atoms' charges, and gives any maximum of the density on a bond between two like atoms of a non-metal or metalloid to those atoms.", "The remaining notes are on the crystal's structure and ground state.", "r²SCAN+rVV10 puts Cu's and Ag's filled d levels too high, so such a compound's gap is typically 0.6 to 1.1 eV too narrow, and can close."], "values": {"mean_charges_e": {"Ag": 0.45, "C": 0.51, "N": -1.26, "H": 0.2, "S": -0.07, "Cl": -0.73}, "charges_of_unlike_sites_e": {"C1": 0.35, "C2": 0.83, "C3": 0.33, "H1": 0.06, "H2": 0.03, "H3": 0.49, "H4": 0.03, "H5": 0.09, "H6": 0.46}, "mean_basin_volumes_Å3": {"Ag": 21.5, "C": 7.7, "N": 13.3, "H": 4.9, "S": 28.3, "Cl": 29.1}}, "structure": {"cell": {"a": 14.624, "c": 12.107}, "sites": [["Ag", "6a", 0, 0, 0.002], ["C", "18b", 0.0077, 0.4182, 0.4602], ["C", "18b", 0.0685, 0.5238, 0.6151], ["C", "18b", 0.1115, 0.4085, 0.8848], ["N", "18b", 0.0658, 0.2343, 0.8547], ["N", "18b", 0.1576, 0.3682, 0.965], ["H", "18b", 0.0031, 0.3086, 0.7549], ["H", "18b", 0.0326, 0.2905, 0.254], ["H", "18b", 0.046, 0.1634, 0.8187], ["H", "18b", 0.1377, 0.3488, 0.7294], ["H", "18b", 0.1689, 0.4878, 0.8575], ["H", "18b", 0.1842, 0.4028, 0.0395], ["S", "18b", 0.0399, 0.1879, 0.533], ["Cl", "6a", 0, 0, 0.2678]], "relaxed_in": "r²SCAN+rVV10", "starting_structure": "a measured one from the Crystallography Open Database"}, "ground_state": {"method": "r²SCAN+rVV10", "program": "our DFT code", "energy_above_hull_meV_per_atom": 130, "magnetic_order": "none"}, "run_times": {"this_property": ["Our DFT code, r²SCAN+rVV10 single point with Bader charges (76 atoms, 4×4×4 k-mesh): 45 s on 16 vCPUs (Intel Xeon)."]}}